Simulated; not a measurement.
{"formula": "VMn3Ir12", "space_group": "P4/mmm", "property": "Mössbauer parameters", "of": {"nucleus": "193Ir"}, "method": {"name": "r²SCAN", "program": "dft", "known_error": "These runs use the DFT code's usual PAW data, as the ground state did."}, "notes": ["The hyperfine field rests on the calculated magnetic order, leaves out its orbital and dipolar parts, which can be as large, and isn't given as a value. It has hardly been tested at this nucleus, and may be several times off.", "Spin–orbit coupling is left out, which can move the gradients at and beside Ir. In our tests it moved some heavy elements' by next to nothing, and Bi's in Bi₂Se₃ by over half.", "The gradients are those of the magnetic state, whose order, uneven filling of the orbitals or slight distortion can give a site a gradient or an asymmetry that the structure's symmetry forbids.", "The remaining notes are on the crystal's structure and ground state.", "r²SCAN can give a metal moments that are too large, or that the real one lacks, and can choose the wrong order."], "caution": "Some of these results are doubtful; see the notes after them.", "values": {"sites": {"Ir1": {"isomer_shift_mm_per_s": 0.8, "quadrupole_splitting_mm_per_s": -0.93, "Vzz_1e21_V_per_m2": -6.02, "asymmetry": 0, "Vzz_axis": "along c", "contact_hyperfine_field_T": null}, "Ir2": {"isomer_shift_mm_per_s": 0.44, "quadrupole_splitting_mm_per_s": -0.91, "Vzz_1e21_V_per_m2": -5.89, "asymmetry": 0, "Vzz_axis": "along c", "contact_hyperfine_field_T": null}, "Ir3": {"isomer_shift_mm_per_s": 0.41, "quadrupole_splitting_mm_per_s": -0.77, "Vzz_1e21_V_per_m2": -4.97, "asymmetry": 0, "Vzz_axis": "along c", "contact_hyperfine_field_T": null}, "Ir4": {"isomer_shift_mm_per_s": 0.6, "quadrupole_splitting_mm_per_s": -0.67, "Vzz_1e21_V_per_m2": -4.33, "asymmetry": 0.23, "Vzz_axis": "at right angles to c", "contact_hyperfine_field_T": null}, "Ir5": {"isomer_shift_mm_per_s": 0.46, "quadrupole_splitting_mm_per_s": -0.5, "Vzz_1e21_V_per_m2": -3.27, "asymmetry": 0.01, "Vzz_axis": "at right angles to c", "contact_hyperfine_field_T": null}}, "mean_isomer_shift_mm_per_s": 0.52}, "structure": {"cell": {"a": 3.813, "c": 15.312}, "sites": [["V", "1a", 0, 0, 0], ["Mn", "1b", 0, 0, 0.5], ["Mn", "2g", 0, 0, 0.25], ["Ir", "1c", 0.5, 0.5, 0], ["Ir", "1d", 0.5, 0.5, 0.5], ["Ir", "2h", 0.5, 0.5, 0.2492], ["Ir", "4i", 0, 0.5, 0.1221], ["Ir", "4i", 0, 0.5, 0.3748]], "relaxed_in": "r²SCAN", "starting_structure": "a calculated one from the Alexandria database"}, "ground_state": {"method": "r²SCAN", "program": "dft", "energy_above_hull_meV_per_atom": 17, "magnetic_order": "ferrimagnetic", "kind_of_order_is_decided_in_this_method": false}, "notes_on_the_results": {"notes": ["The parameters are for atoms at rest. Velocities are for the γ ray of 73 keV. The splitting has the sign of eQVzz, for the ground level's tabulated quadrupole moment Q of +751 mb (Stone, IAEA, INDC(NDS)-0833, 2021). A site's number counts its element's sites in the structure's order.", "At Ir1 the calculation gives a contact hyperfine field of −18.9 T, counted as positive along the crystal's net spin moment.", "At Ir2 the calculation gives a contact hyperfine field of +43.2 T, counted as positive along the crystal's net spin moment.", "At Ir3 the calculation gives a contact hyperfine field of −54.7 T, counted as positive along the crystal's net spin moment.", "At Ir4, a coarser mesh of k-points changes the quadrupole splitting by 0.04 mm/s.", "At Ir4 the calculation gives a contact hyperfine field of −33.6 T, counted as positive along the crystal's net spin moment.", "At Ir5, a coarser mesh of k-points changes the quadrupole splitting by 0.03 mm/s.", "At Ir5 the calculation gives a contact hyperfine field of +0.1 T, counted as positive along the crystal's net spin moment.", "By Löwdin's projections in the DFT code, Ir1's d orbitals hold 7.87 electrons, and dxy + dx²−y² − (dxz + dyz)/2 − dz² is +0.04, with z along the axis of Vzz; Ir2's d orbitals hold 7.95 electrons, and dxy + dx²−y² − (dxz + dyz)/2 − dz² is +0.09, with z along the axis of Vzz; Ir3's d orbitals hold 7.96 electrons, and dxy + dx²−y² − (dxz + dyz)/2 − dz² is +0.10, with z along the axis of Vzz. These counts move charge from anions to cations, so they compare only between sites with like neighbours, and to about 0.03 electron. A positive imbalance makes Vzz more positive, but uneven p orbitals, which aren't counted, often outweigh it.", "The isomer shift is against Ir metal, from the density at the nucleus by a straight line that is fitted to the measured shifts of 7 sites. So few sites make the known error itself unsure, and five of them are complex ions, which we calculated in salts of our own choice.", "The remaining notes are on the crystal's structure and ground state.", "The magnetic order is undecided, since the lowest states are too close to rank with confidence."]}, "run_times": {"this_property": ["r²SCAN single point with electric field gradients (16 atoms, 864 k-points, spin-polarised): 3.1 min on 16 vCPUs (Intel Xeon).", "r²SCAN single point with electric field gradients on a coarser k-mesh as a check (16 atoms, 392 k-points, spin-polarised): 3.4 min on 4 vCPUs (Intel Xeon).", "r²SCAN single point (16 atoms, 1,296 k-points, spin-polarised): 81 s on 16 vCPUs (AMD EPYC).", "Together these used 85 vCPU-minutes."]}}